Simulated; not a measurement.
{"material": "HfO2 with La on 3.12% of the cation sites, Al on 3.12% of the cation sites and compensating vacancies on 1.56% of the O sites, stress-free", "wanted": "its permittivity, stiffness and piezoelectric constants", "series": ["Fluorite oxides with 1 La on cation sites, 1 Al on cation sites and 1 anion vacancy, in a cell of 32 formula units, stress-free: the host changes", "HfO2 with 1 La on cation sites, 1 X on cation sites and 1 anion vacancy, in a cell of 32 formula units, stress-free: the element X changes", "HfO2 with n La on cation sites, n Al on cation sites and n anion vacancies, in a cell of 32 formula units, stress-free: the number n changes"], "method": "Plane-wave PAW DFT in our DFT code, at 0 K, in a neutral periodic cell of 32 formula units, Hf30LaAlO63, with a smooth cutoff centred at 570 eV (510 in HSE06). Structures were searched with the learned potential PET-MAD, and relaxed on the forces of r²SCAN+rVV10. The cations are in one fixed quasi-random arrangement. Vacancies and guest anions are on the lowest sites that a search of each stress-free phase found. The search for the tetragonal phase leans against forms in which Hf and Zr lose their eighth bond, so such a form can lie lower. The cell's edges are relaxed and its angles held, but for the monoclinic one. Values in r²SCAN, PBEsol, LDA and HSE06 are each relaxed again in that functional, on its own lattice. Gaps are between the last filled and the first empty level on four k-points that include Γ, after a search for lower electronic states. Optical permittivities and Born charges are by perturbation theory, on k-points that our DFT code refines. The ions' harmonic response, the stiffness and the Berry phases are by finite differences on the k-point (¼, ¼, ¼), and in HSE06 on those four points.", "definitions": "Permittivities are relative and at fixed strain, stiffnesses are at fixed field, and piezoelectric constants are the proper ones. All are those of one domain, with no part from moving walls, hopping defects or a change of phase. Axes 1, 2 and 3 are x, y and z, which lie along or near each cell's a, b and c. In the polar phase a is the long axis, and c points along the polarisation as counted from the fluorite structure. The tetragonal phase has a cell like the fluorite's, and its fourfold axis is that of its largest shift, which is usually a. d33f is along c, with the plane across it clamped. A mean is a third of the trace. The effective polar frequency is that at which one vibration with all the Born charges' strength would give the ions' part of the permittivity. The shifts are means along axis 3, for a field or a strain along it, and linearity is tested only there. Coordinations are Hoppe's effective ones.", "known_errors": ["Mean errors of r²SCAN+rVV10 against measurements at room temperature, with marks that were set beforehand: monoclinic and polar fluorites' static permittivity, 17% on 4 values (mark 25%); bulk yttria-stabilised zirconia's static permittivity, 21% on 4 values (mark 20%) and 44% on 1 change with doping, which misses; doped tetragonal and cubic films' static permittivity, 41% on 6 values (mark 25%), which misses; yttria-stabilised zirconia's optical permittivity, 9% on 1 value (mark 10%).", "For HfO2 and its alloys alone, the sizes were off by these amounts: static permittivity −31 to +145% (8 values).", "For ZrO2 and its alloys alone, the sizes were off by these amounts: static permittivity −11 to +27% (6 values); optical permittivity +9% (1 value).", "Laboratories differ by up to about half on these permittivities. Stiffnesses, piezoelectric constants, strained films and uncompensated vacancies weren't checked against measurements.", "Against denser k-meshes, in one or two doped cells, the semilocal permittivities, stiffnesses and e33 moved by 0.2% at most, and the shears' e by under 2%, but the one k-point splits tetragonal HfO2's two equal principal values by up to 6%.", "In 16 polar cells VASP, along our DFT code's patterns of shifts, differed on average by 2.9% in the ions' part of ε33, 3.7% in e33 and 0.6% in C33.", "In 3 doped hafnias, the standard deviation between two or three quasi-random arrangements was 0 to 2% in the monoclinic phase's mean static permittivity, 1 to 5% in the polar one's, 18 to 39% in the tetragonal one's and 7 to 43% in e33.", "In 5 doped zirconias, the standard deviation between two or three quasi-random arrangements was 0 to 1% in the monoclinic phase's mean static permittivity, 1 to 10% in the polar one's, 2 to 7% in the tetragonal one's and 3 to 32% in e33."], "doubts": ["Some of these results are doubtful; see the notes after them."], "phases": {"polar orthorhombic (Pca2₁)": {"mean_static_permittivity": {"r²SCAN+rVV10": 21.3, "r²SCAN": 22.0, "PBEsol": 22.6, "LDA": 21.5, "HSE06": 21.3}, "static_permittivity_11_22_33": {"r²SCAN+rVV10": [19.5, 21.9, 22.5], "r²SCAN": [20.1, 22.7, 23.1], "PBEsol": [20.7, 23.8, 23.3], "LDA": [19.7, 22.6, 22.1], "HSE06": [19.4, 21.9, 22.6]}, "mean_optical_permittivity": {"r²SCAN+rVV10": 4.7, "r²SCAN": 4.67, "PBEsol": 5.1, "LDA": 5.13, "HSE06": 4.38}, "e33_C_per_m2": {"r²SCAN+rVV10": -1.59, "r²SCAN": -1.39, "PBEsol": -1.5, "LDA": -1.75, "HSE06": -1.38}, "e31_C_per_m2": {"r²SCAN+rVV10": -1.41, "r²SCAN": -1.63, "PBEsol": -1.4, "LDA": -1.22, "HSE06": -1.69}, "e32_C_per_m2": {"r²SCAN+rVV10": -1.59, "r²SCAN": -1.57, "PBEsol": -1.52, "LDA": -1.53, "HSE06": -1.53}, "e15_C_per_m2": {"r²SCAN+rVV10": -0.22, "r²SCAN": -0.26, "PBEsol": -0.2, "LDA": -0.17, "HSE06": -0.28}, "e24_C_per_m2": {"r²SCAN+rVV10": 0.49, "r²SCAN": 0.5, "PBEsol": 0.53, "LDA": 0.52, "HSE06": 0.43}, "d33_pm_per_V": {"r²SCAN+rVV10": -3.0, "r²SCAN": -2.2, "PBEsol": -2.8, "LDA": -3.8, "HSE06": -2.1}, "d31_pm_per_V": {"r²SCAN+rVV10": -2.0, "r²SCAN": -3.0, "PBEsol": -2.1, "LDA": -1.2, "HSE06": -3.3}, "d32_pm_per_V": {"r²SCAN+rVV10": -2.6, "r²SCAN": -2.5, "PBEsol": -2.6, "LDA": -2.5, "HSE06": -2.3}, "d15_pm_per_V": {"r²SCAN+rVV10": -2.4, "r²SCAN": -3.0, "PBEsol": -2.4, "LDA": -2.0, "HSE06": -3.3}, "d24_pm_per_V": {"r²SCAN+rVV10": 5.1, "r²SCAN": 5.3, "PBEsol": 6.0, "LDA": 5.6, "HSE06": 4.5}, "d33f_pm_per_V": {"r²SCAN+rVV10": -4.4, "r²SCAN": -3.77, "PBEsol": -4.3, "LDA": -4.98, "HSE06": -3.67}, "C11_C22_C33_GPa": {"r²SCAN+rVV10": [377, 368, 362], "r²SCAN": [363, 369, 369], "PBEsol": [358, 352, 349], "LDA": [383, 366, 353], "HSE06": [357, 376, 377]}, "C23_C13_C12_GPa": {"r²SCAN+rVV10": [114, 104, 141], "r²SCAN": [116, 101, 133], "PBEsol": [112, 103, 135], "LDA": [115, 111, 149], "HSE06": [117, 98, 130]}, "C44_C55_C66_GPa": {"r²SCAN+rVV10": [95, 91, 127], "r²SCAN": [93, 87, 122], "PBEsol": [87, 84, 119], "LDA": [92, 92, 129], "HSE06": [95, 85, 121]}, "Hill_bulk_and_shear_moduli_GPa": {"r²SCAN+rVV10": [202, 111], "r²SCAN": [200, 109], "PBEsol": [195, 104], "LDA": [205, 109], "HSE06": [200, 109]}, "gap_eV": {"r²SCAN+rVV10": 4.11, "r²SCAN": 4.13, "PBEsol": 3.61, "LDA": 3.6, "HSE06": 5.2}, "lattice_constants_A": {"r²SCAN+rVV10": [5.231, 5.006, 5.062], "r²SCAN": [5.247, 5.021, 5.079], "PBEsol": [5.228, 5.008, 5.061], "LDA": [5.182, 4.966, 5.014], "HSE06": [5.246, 5.027, 5.083]}, "what_explains_them_in_r²SCAN+rVV10": {"volume_per_cation_site_A3": 33.14, "density_g_per_cm3": 10.223, "by_element": {"La": {"coordination": 6.3, "bond_A": 2.411, "bader_charge_e": 2.12, "mean_born_charge_e": 4.24, "shift_against_O_pm_per_MV_per_cm": 0.81, "shift_against_O_pm_per_percent_of_strain": -1.78}, "Hf": {"coordination": 6.7, "bond_A": 2.128, "bader_charge_e": 2.73, "mean_born_charge_e": 5.17, "shift_against_O_pm_per_MV_per_cm": 0.73, "shift_against_O_pm_per_percent_of_strain": -1.04}, "Al": {"coordination": 4.7, "bond_A": 1.905, "bader_charge_e": 2.59, "mean_born_charge_e": 3.37, "shift_against_O_pm_per_MV_per_cm": 0.46, "shift_against_O_pm_per_percent_of_strain": -2.21}, "O": {"coordination": 3.3, "bond_A": 2.121, "bader_charge_e": -1.37, "mean_born_charge_e": -2.58}}, "largest_shear_stress_that_the_held_shape_leaves_GPa": 0.7, "anions'_mean_polar_shift_A": 0.277, "vacancies'_and_guest_anions'_sites": [{"what": "anion vacancy", "bonded_sites": ["Hf", "Hf", "La"], "nearest_dopant_A": 2.0}], "effective_polar_frequency_per_cm": 305, "ions'_part_of_the_permittivity_33": {"linear": 17.9, "between fields of ±1 MV/cm": 17.9}, "with_the_ions_clamped": {"e33_C_per_m2": 0.53, "C33_GPa": 436}, "ions'_part_of_e33_C_per_m2": {"linear": -2.12, "between strains of ±0.5%": -2.12}}}, "tetragonal (P4₂/nmc)": {"mean_static_permittivity": {"r²SCAN+rVV10": 27.3, "r²SCAN": 28.4, "PBEsol": 28.7, "LDA": 27.4, "HSE06": 27.4}, "static_permittivity's_principal_values": {"r²SCAN+rVV10": [23.9, 25.5, 32.6], "r²SCAN": [24.7, 26.3, 34.1], "PBEsol": [25.3, 27.0, 33.9], "LDA": [24.0, 25.9, 32.1], "HSE06": [23.8, 25.4, 33.1]}, "mean_optical_permittivity": {"r²SCAN+rVV10": 4.72, "r²SCAN": 4.69, "PBEsol": 5.12, "LDA": 5.14, "HSE06": 4.41}, "Hill_bulk_and_shear_moduli_GPa": {"r²SCAN+rVV10": [234, 90]}, "gap_eV": {"r²SCAN+rVV10": 4.77, "r²SCAN": 4.78, "PBEsol": 4.21, "LDA": 4.19, "HSE06": 5.96}, "lattice_constants_A": {"r²SCAN+rVV10": [5.109, 5.096, 5.073], "r²SCAN": [5.123, 5.11, 5.085], "PBEsol": [5.105, 5.094, 5.071], "LDA": [5.058, 5.05, 5.03], "HSE06": [5.12, 5.109, 5.085]}, "share_of_Hf_and_Zr_with_eight_bonds_of_those_that_vacancies_allow": {"r²SCAN+rVV10": 0.42, "r²SCAN": 0.42, "PBEsol": 0.38, "LDA": 0.42, "HSE06": 0.42}, "what_explains_them_in_r²SCAN+rVV10": {"volume_per_cation_site_A3": 33.02, "density_g_per_cm3": 10.259, "by_element": {"La": {"coordination": 8.9, "bond_A": 2.516, "bader_charge_e": 2.16, "mean_born_charge_e": 4.14, "shift_against_O_pm_per_MV_per_cm": 1.28}, "Hf": {"coordination": 6.7, "bond_A": 2.134, "bader_charge_e": 2.73, "mean_born_charge_e": 5.22, "shift_against_O_pm_per_MV_per_cm": 0.95}, "Al": {"coordination": 4.5, "bond_A": 1.861, "bader_charge_e": 2.59, "mean_born_charge_e": 3.2, "shift_against_O_pm_per_MV_per_cm": 0.65}, "O": {"coordination": 3.3, "bond_A": 2.126, "bader_charge_e": -1.38, "mean_born_charge_e": -2.6}}, "largest_shear_stress_that_the_held_shape_leaves_GPa": 1.2, "anions'_mean_tetragonal_shift_along_a_b_c_A": [0.15, 0.06, 0.05], "vacancies'_and_guest_anions'_sites": [{"what": "anion vacancy", "bonded_sites": ["Hf", "Hf", "Hf", "La"], "nearest_dopant_A": 2.4}], "effective_polar_frequency_per_cm": 262, "ions'_part_of_the_permittivity_33": {"linear": 24.2, "between fields of ±1 MV/cm": 24.4}}}, "monoclinic (P2₁/c)": {"mean_static_permittivity": {"r²SCAN+rVV10": 18.0, "r²SCAN": 18.5, "PBEsol": 18.9, "LDA": 18.0, "HSE06": 17.9}, "static_permittivity's_principal_values": {"r²SCAN+rVV10": [15.1, 19.1, 19.8], "r²SCAN": [15.6, 19.5, 20.2], "PBEsol": [15.9, 19.9, 20.9], "LDA": [15.1, 19.0, 20.0], "HSE06": [15.4, 18.9, 19.5]}, "mean_optical_permittivity": {"r²SCAN+rVV10": 4.54, "r²SCAN": 4.5, "PBEsol": 4.91, "LDA": 4.94, "HSE06": 4.23}, "Hill_bulk_and_shear_moduli_GPa": {"r²SCAN+rVV10": [191, 96]}, "gap_eV": {"r²SCAN+rVV10": 3.93, "r²SCAN": 4.0, "PBEsol": 3.46, "LDA": 3.41, "HSE06": 5.11}, "lattice_constants_A": {"r²SCAN+rVV10": [5.278, 5.096, 5.171], "r²SCAN": [5.307, 5.117, 5.172], "PBEsol": [5.284, 5.101, 5.168], "LDA": [5.227, 5.053, 5.132], "HSE06": [5.313, 5.13, 5.167]}, "what_explains_them_in_r²SCAN+rVV10": {"angles_deg": [90.0, 90.0, 98.8], "volume_per_cation_site_A3": 34.36, "density_g_per_cm3": 9.861, "by_element": {"La": {"coordination": 5.8, "bond_A": 2.361, "bader_charge_e": 2.13, "mean_born_charge_e": 4.32, "shift_against_O_pm_per_MV_per_cm": 0.74}, "Hf": {"coordination": 6.6, "bond_A": 2.121, "bader_charge_e": 2.72, "mean_born_charge_e": 5.1, "shift_against_O_pm_per_MV_per_cm": 0.53}, "Al": {"coordination": 5.4, "bond_A": 1.958, "bader_charge_e": 2.6, "mean_born_charge_e": 3.48, "shift_against_O_pm_per_MV_per_cm": 1.0}, "O": {"coordination": 3.4, "bond_A": 2.12, "bader_charge_e": -1.37, "mean_born_charge_e": -2.55}}, "largest_shear_stress_that_the_held_shape_leaves_GPa": 1.2, "vacancies'_and_guest_anions'_sites": [{"what": "anion vacancy", "bonded_sites": ["Hf", "Hf", "La"], "nearest_dopant_A": 2.1}], "effective_polar_frequency_per_cm": 334, "ions'_part_of_the_permittivity_33": {"linear": 14.4, "between fields of ±1 MV/cm": 14.4}}}}, "changes": {"from": "HfO2, stress-free", "the polar phase's mean static permittivity": {"r²SCAN+rVV10": 0.4, "r²SCAN": 0.4, "PBEsol": 0.3, "LDA": 0.4, "HSE06": 0.5, "methods_agree_on_the_sign": "yes"}, "the polar phase's e33, in C/m²": {"r²SCAN+rVV10": -0.19, "r²SCAN": -0.12, "PBEsol": -0.16, "LDA": -0.28, "HSE06": -0.08, "methods_agree_on_the_sign": "yes"}, "the polar phase's d33 with its plane clamped, in pm/V": {"r²SCAN+rVV10": -0.98, "r²SCAN": -0.67, "PBEsol": -0.88, "LDA": -1.34, "HSE06": -0.56, "methods_agree_on_the_sign": "yes"}, "the tetragonal phase's mean static permittivity": {"r²SCAN+rVV10": -52.3, "r²SCAN": -93.7, "PBEsol": -56.7, "LDA": -28.8, "HSE06": -53.9, "methods_agree_on_the_sign": "yes"}, "the monoclinic phase's mean static permittivity": {"r²SCAN+rVV10": 0.7, "r²SCAN": 0.9, "PBEsol": 0.7, "LDA": 0.5, "HSE06": 0.9, "methods_agree_on_the_sign": "yes"}}, "r²SCAN+rVV10_structure_of_the_polar_phase": {"cell_A": [[10.461, 0.0, 0.0], [0.0, 10.013, 0.0], [0.0, 0.0, 10.123]], "fractional_positions": {"La": "0.9962 0.0148 0.9967", "Hf": "0.9811 0.9895 0.5030; 0.0102 0.7512 0.7521; 0.0135 0.7553 0.2488; 0.9777 0.4792 0.9949; 0.9814 0.4926 0.5082; 0.0147 0.2599 0.7450; 0.0109 0.2674 0.2744; 0.7655 0.9867 0.7451; 0.7636 0.9900 0.2487; 0.7369 0.7540 0.9983; 0.7312 0.7624 0.4966; 0.7663 0.4903 0.2542; 0.7301 0.2592 0.0016; 0.7290 0.2612 0.5087; 0.4833 0.9862 0.9992; 0.4806 0.9905 0.5023; 0.5189 0.7531 0.7492; 0.5160 0.7585 0.2495; 0.4910 0.4903 0.0000; 0.4831 0.4913 0.5019; 0.5216 0.2609 0.7528; 0.5173 0.2567 0.2534; 0.2645 0.9840 0.7543; 0.2640 0.9871 0.2544; 0.2325 0.7509 0.0000; 0.2309 0.7586 0.5010; 0.2674 0.4911 0.7486; 0.2670 0.4910 0.2485; 0.2521 0.2644 0.9916; 0.2361 0.2575 0.4982", "Al": "0.7653 0.5144 0.7188", "O": "0.8653 0.8496 0.8708; 0.8784 0.8478 0.6221; 0.8669 0.8566 0.3754; 0.8756 0.8414 0.1276; 0.9217 0.5700 0.8123; 0.8123 0.5910 0.5622; 0.9336 0.5856 0.3228; 0.8137 0.5789 0.0664; 0.8967 0.3065 0.9007; 0.8720 0.3640 0.6418; 0.8674 0.3536 0.3891; 0.8827 0.3509 0.1393; 0.9380 0.0762 0.7722; 0.8081 0.0838 0.5535; 0.9395 0.0843 0.3013; 0.8020 0.0890 0.0720; 0.6158 0.8895 0.8751; 0.6284 0.8967 0.6231; 0.6139 0.8964 0.3741; 0.6311 0.8927 0.1238; 0.6842 0.6511 0.8068; 0.5618 0.6647 0.5621; 0.6837 0.6621 0.3150; 0.5655 0.6607 0.0670; 0.6190 0.3876 0.8825; 0.6333 0.4065 0.6347; 0.6180 0.3953 0.3808; 0.6324 0.3939 0.1314; 0.6836 0.1549 0.8192; 0.5623 0.1639 0.5708; 0.6834 0.1621 0.3207; 0.5556 0.1585 0.0712; 0.3677 0.8505 0.8769; 0.3792 0.8540 0.6278; 0.3669 0.8524 0.3779; 0.3834 0.8550 0.1261; 0.4324 0.5885 0.8199; 0.3144 0.5886 0.5682; 0.4324 0.5859 0.3153; 0.3141 0.5801 0.0668; 0.3744 0.3560 0.8711; 0.3833 0.3529 0.6244; 0.3669 0.3543 0.3735; 0.3863 0.3539 0.1240; 0.4260 0.0932 0.8250; 0.3107 0.0883 0.5739; 0.4301 0.0888 0.3227; 0.2933 0.0851 0.0703; 0.1230 0.8792 0.8711; 0.1273 0.8956 0.6263; 0.1149 0.8937 0.3775; 0.1388 0.8784 0.1318; 0.1774 0.6526 0.8186; 0.0645 0.6601 0.5711; 0.1849 0.6588 0.3207; 0.0680 0.6423 0.0733; 0.1285 0.3956 0.8751; 0.1325 0.3920 0.6258; 0.1196 0.4031 0.3786; 0.1264 0.3519 0.1226; 0.1684 0.1482 0.8389; 0.0585 0.1707 0.5504; 0.1817 0.1601 0.3167"}}, "notes_on_the_results": {"doubts": ["In every method the tetragonal cell has distorted with the cell's own period, and only 38 to 42% of the Hf and Zr that could have eight bonds keep them. That can halve its permittivity."]}, "run_times": ["one phase's search with PET-MAD, and its r²SCAN+rVV10 relaxations in our DFT code, 6 runs (95 atoms): 1,015 to 2,837 s each on 8 vCPUs (AMD EPYC).", "r²SCAN+rVV10 relaxations and responses to fields and strains, for 3 phases, in our DFT code (95 atoms): 4,438 s on 16 vCPUs (AMD EPYC).", "the phases relaxed again in r²SCAN, in our DFT code, with steps from PET-MAD (95 atoms): 221 s on 8 vCPUs (AMD EPYC).", "r²SCAN relaxations and responses to fields and strains, for 3 phases, in our DFT code (95 atoms): 2,728 s on 16 vCPUs (AMD EPYC).", "the phases relaxed again in PBEsol, in our DFT code, with steps from PET-MAD (95 atoms): 176 s on 8 vCPUs (AMD EPYC).", "PBEsol relaxations and responses to fields and strains, for 3 phases, in our DFT code (95 atoms): 1,722 s on 16 vCPUs (AMD EPYC).", "the phases relaxed again in LDA, in our DFT code, with steps from PET-MAD (95 atoms): 210 s on 8 vCPUs (AMD EPYC).", "LDA relaxations and responses to fields and strains, for 3 phases, in our DFT code (95 atoms): 1,497 s on 16 vCPUs (AMD EPYC).", "HSE06 relaxations and responses to fields and strains, for 3 phases, in our DFT code (95 atoms): 552 s on one H200."]}